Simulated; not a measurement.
{"formula": "NaCeCuTe3", "space_group": "Cmcm", "property": "spin–orbit splittings at the band edges", "method": {"name": "r²SCAN with spin–orbit coupling", "program": "dft", "known_error": "In our tests on 11 semiconductors with no atom heavier than tellurium, r²SCAN's split-off energies were typically 5% under the measured ones (in Carrier and Wei, arXiv:cond-mat/0403409), while its gaps are usually too narrow, and its spin splittings have had only one test against measurement (Sakano et al., arXiv:1205.3005)."}, "notes": ["The bands, and so the gap, were made self-consistent with spin–orbit coupling, with no atom moved.", "The crystal has an inversion, which with time reversal keeps every level twofold, so no band's spins are split.", "Coordinates of k are in the reciprocal axes of the conventional cell.", "The remaining notes are on the crystal's structure and ground state.", "r²SCAN leaves the 4f electron of trivalent Ce at the Fermi level, which can make an insulator a metal. A partly filled 4f shell has several states in r²SCAN, and a calculation can end in one that is up to 0.1 eV per atom above the lowest.", "r²SCAN+rVV10 puts Cu's and Ag's filled d levels too high, so such a compound's gap is typically 0.6 to 1.1 eV too narrow, and can close.", "With spin–orbit coupling a gap in r²SCAN+rVV10 is usually too narrow, so it needn't be nearer the real one than the gap without."], "caution": "The crystal's structure or ground state is in some doubt; see the notes after the results.", "structure": {"cell": {"a": 4.293, "b": 14.34, "c": 11.398}, "sites": [["Na", "4c", 0, 0.2425, 0.25], ["Ce", "4a", 0, 0, 0], ["Cu", "4c", 0, 0.5258, 0.25], ["Te", "4c", 0, 0.9176, 0.25], ["Te", "8f", 0, 0.3594, 0.5734]], "relaxed_in": "r²SCAN+rVV10", "starting_structure": "a calculated one from the Alexandria database"}, "values": {"r²SCAN_gap_without_the_coupling_eV": 0.55, "r²SCAN_gap_with_the_coupling_eV": 0.44, "valence_top_at": "Γ", "conduction_bottom_at": "zone-boundary point k = (0.5, 0.5, 0)", "valence_spin_splitting_meV": 0, "valence_spin_splitting_coefficient_α_eV_Å": 0, "conduction_spin_splitting_meV": 0, "conduction_spin_splitting_coefficient_α_eV_Å": 0}, "ground_state": {"method": "r²SCAN+rVV10", "program": "dft", "energy_above_hull_meV_per_atom": 43, "magnetic_order": "none"}, "notes_on_the_results": {"notes": ["Without the coupling, neither edge is a threefold level that lies clear of the other bands, so no split-off energy is given.", "The remaining notes are on the crystal's structure and ground state.", "Its Ce comes out tetravalent, with no moment, which is doubtful in a compound without N, O, F or Cl: in our tests Ce was trivalent in all 30 such compounds that had a gap and a measured structure, though most of their formulas ask for that. So the real crystal, if it exists, may have moments on Ce, and then a narrower gap or none, whatever the method's usual error."]}, "run_times": {"this_property": ["r²SCAN single point, 2 runs (12 atoms): 17 s (24 k-points) and 34 s (108 k-points) on 4 vCPUs (Intel Xeon).", "r²SCAN single point with band energies (12 atoms, 80 k-points, bands at 100 k-points): 11 s on 16 vCPUs (AMD EPYC).", "r²SCAN single point with band energies (12 atoms, 80 k-points, bands at 11 k-points): 40 s on 4 vCPUs (Intel Xeon).", "r²SCAN+SOC single point with band energies (12 atoms, 81 k-points, with a search for the band edges over many further k-points): 15 s on 16 vCPUs (AMD EPYC).", "Together these used 13 vCPU-minutes."]}}